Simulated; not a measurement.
{"formula": "Ti2Ni2RhPtAl2", "space_group": "P-4m2", "property": "magnetic ground state among collinear orders", "method": {"name": "r²SCAN", "program": "dft", "known_error": "On metals of V to Ni other than oxides and halides in our tests, it told rightly whether a magnet has a net moment or is an antiferromagnet in 82 of 96, made strong magnets' net moments 14% too large on average, and gave moments to 13 of 22 that have no magnetic order. Its competing phases and elements may have used any of our builds. Put on one zero, their energies agreed within 0.13 meV per atom in nine of ten, but about one magnetic run in fifty ended in another state."}, "notes": ["The moments are spins alone, and a site's is that within a sphere whose radius is about 0.4 of its atom's shortest bond.", "A label such as Ni1 counts that element's sites, in the structure's order.", "The values with spin–orbit coupling rest on a further run, with no atom moved and the spins started along c. All the others leave it out.", "Plain r²SCAN's moments in the antiferromagnetic metals that we tested were about right where the measured ones are large, but 1 to 2 μB too high where those are about 2 μB or less. Plain r²SCAN also gives moments, small or large, to many metals that have no magnetic order."], "caution": "Some of these results are doubtful; see the notes after them.", "structure": {"cell": {"a": 4.196, "c": 6.209}, "sites": [["Ti", "2g", 0, 0.5, 0.2442], ["Ni", "1a", 0, 0, 0], ["Ni", "1c", 0.5, 0.5, 0.5], ["Rh", "1b", 0.5, 0.5, 0], ["Pt", "1d", 0, 0, 0.5], ["Al", "2g", 0, 0.5, 0.7529]], "relaxed_in": "r²SCAN", "starting_structure": "a calculated one from the Open Quantum Materials Database"}, "values": {"magnetic_order": "antiferromagnetic", "kind_of_order_is_decided_in_this_method": true, "net_moment_μB_per_formula_unit": 0.0, "site_moments_μB": {"Ti": [0.08, -0.08, 0.05, -0.05], "Ni1": [0.53, -0.53], "Ni2": [0.53, -0.53]}, "with_spin_orbit": {"sizes_of_spin_moments_μB": {"Ni": 0.51}}, "without_it_on_the_same_k_points": {"sizes_of_spin_moments_μB": {"Ni": 0.51}}, "list_of_orders": [{"order": "the ground state's order (spins opposed in half of the Ni1–Ni1 pairs at 4.20 Å and none at 6.21 Å)", "energy_meV_per_magnetic_atom": -27}, {"order": "spins opposed in half of the Ni1–Ni1 pairs at 4.20 Å and all at 6.21 Å", "energy_meV_per_magnetic_atom": -16.7}, {"order": "parallel spins (0.2 to 0.5 μB on Ni)", "energy_meV_per_magnetic_atom": 0}]}, "ground_state": {"method": "r²SCAN", "program": "dft", "energy_above_hull_meV_per_atom": 30}, "notes_on_the_results": {"notes": ["By their coarse meshes of k-points, the list's energies can be several meV off.", "Spins are opposed in half of the Ni1–Ni1 pairs at 4.20 Å and in half of the Ni2–Ni2 pairs at 4.20 Å. The spins form (100) layers 2.1 Å apart, two up and two down. Only some starts reach its moments, and DFT often gives such a metal moments that the real one lacks, so this one's may not be real.", "This is the lowest state found from 17 collinear starts. The list's distances and energies, per Ni, are from rougher runs with fewer k-points, on one structure close to the final one. With the two compared states relaxed and with the full k-points, this state lies 22 meV per Ni below the state without moments.", "In its magnetic order, a distortion shifts atoms by up to 0.01 Å, which is averaged out in the structure that is given."]}}